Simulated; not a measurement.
{"formula": "Y5BSe4", "space_group": "I4/m", "property": "plasma frequency and Fermi velocity", "method": {"name": "r²SCAN", "program": "The DFT code and BoltzTraP2 26.3.1", "known_error": "In our tests on 28 metals, its plasma frequencies missed the measured ones by 13% in the median and were mostly too high, most of all in the magnets Fe and FeSn, at 1.7 and 2.6 times the measured."}, "notes": ["BoltzTraP2 interpolated the bands from 125 irreducible k-points. The sums over the Fermi surface are at 300 K, without spin–orbit coupling. The plasma frequency is Drude's, unscreened. All electrons are taken to have one mean free path λ, which isn't calculated. Correlations that make electrons heavier are left out."], "structure": {"cell": {"a": 9.043, "c": 5.69}, "sites": [["Y", "2a", 0, 0, 0], ["Y", "8h", 0.2303, 0.4085, 0], ["B", "2b", 0, 0, 0.5], ["Se", "8h", 0.0933, 0.6956, 0]], "relaxed_in": "r²SCAN", "starting_structure": "a calculated one from the Alexandria database"}, "values": {"plasma_frequency_eV": 3.85, "rms_fermi_velocity_1e5_m_per_s": 6.65, "resistivity_times_mean_free_path_1e-16_ohm_m2": 22.3, "lowest_plasma_frequency_eV": 3.63, "highest_plasma_frequency_eV": 4.26, "resistivity_times_mean_free_path_along_best_axis_1e-16_ohm_m2": 18.7, "resistivity_times_mean_free_path_along_worst_axis_1e-16_ohm_m2": 24.7}, "ground_state": {"method": "r²SCAN", "program": "dft", "energy_above_hull_meV_per_atom": 15, "magnetic_order": "none"}, "notes_on_the_results": {"notes": ["The plasma frequency is 3.63 eV in the ab plane and 4.26 along c, with a root mean square of 3.85. On their own k-mesh, these sums have 0.30 states per eV and atom at the Fermi level.", "The resistivity times λ is 24.7 × 10⁻¹⁶ Ω m² in the ab plane and 18.7 along c, with a harmonic mean of 22.3."]}, "run_times": {"this_property": ["r²SCAN single point with band energies (10 atoms, 180 k-points, bands at 50 k-points): 24 s on 4 vCPUs (AMD EPYC).", "r²SCAN single point with band energies, 2 runs (10 atoms, 180 k-points): 9 s (bands at 125 k-points) and 25 s (bands at 320 k-points) on 16 vCPUs (AMD EPYC).", "BoltzTraP2, band interpolation and Boltzmann transport, 2 runs (10 atoms, 4 bands): 4 s (50 irreducible k-points) and 4 s (125 irreducible k-points) on 4 vCPUs (AMD EPYC).", "Together these used 11 vCPU-minutes."]}}